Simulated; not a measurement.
{"subject": "a clean grain boundary", "material": "Rh (fcc)", "boundary": "Σ19 (331)[1-10] symmetric tilt boundary", "method": "Plane-wave PAW DFT in our DFT code, at 0 K, without vibrations or spin–orbit coupling. The cell is a periodic bicrystal of 28 atoms, with two equivalent boundaries about 12 Å apart. r²SCAN relaxed its atoms (to 0.01 eV/Å, from a shaken start in place of the program's test for saddles) and its third vector, with the other two held at r²SCAN's bulk lattice. The boundary's energy is the bicrystal's excess over the perfect crystal, on the same k-points in the plane. The work of separation is the energy to part one boundary into two faces in the same repeat, so it has no plastic work and no larger reconstruction. The faces are as the cut leaves them, and may keep part of the boundary. r²SCAN relaxed the faces on a coarser mesh, and their energy is on the bicrystal's. The values in PBEsol and RPBE are single points on r²SCAN's structures, scaled evenly to each method's own bulk volume. The bicrystal's mesh has 208 k-points, a Gaussian smearing of 0.15 eV is extrapolated to none, and the smooth cutoff's middle is 450 eV in r²SCAN, 450 eV in PBEsol and 450 eV in RPBE. The search for lower electronic states was on for these energies.", "search": "Potentials only proposed the structures. 1,066 trials, many with annealing, varied the grains' slide and the boundary's number of atoms, in repeats of up to 4 coincidence cells. Most ran on the learned potential NEP89, and the learned potential PET-MAD ranked the best. The first two searches, which were independent, ended on the same energy. r²SCAN relaxed 4 candidates, and this is the lowest that ended soundly, or the simplest within 0.003 J/m² plus 0.7% of it. The cut is the weakest that the potential found among 11 flat and wavy ones, with the two weakest compared in r²SCAN.", "lab_check": "This sort missed its lab check, of clean boundaries in metals. The median of three of our higher-energy boundaries stood for a polycrystal. The energies were measured hot, and ours are at 0 K. Works of separation are unchecked.", "our_tests": "These are of samples from all our crystals. Of 62 boundaries searched again, about three times as long and from other seeds, 4 fell by 3 to 5% in energy and no other by over 1%. In 30, grains 1.7 times as thick changed the energy by 1.3% on average (at most 6.5%), and the excess volume by 0.03 Å (10% of its mean). Relaxing 13 again, with no symmetry and the program's own tolerances and test for saddles, left 12 within 0.5%, while one grain of the other transformed. On six, VASP's r²SCAN was within 3% of our DFT code's in the work of separation, and in the energy within 4%, or 0.003 J/m² for a twin of 0.02.", "geometry": {"relation": "The upper grain is the lower one turned by 180° about the boundary's normal.", "disorientation_deg": 26.5, "lower_grain's_directions": {"x": "[1-10]", "y": "[11-6]"}, "r²SCAN_lattice_constants_A": [3.801, 3.801, 3.801], "in_series": ["symmetric tilt about [1-10], at 153.5° (the tilt angle, which is 0° on (001))"]}, "boundary_energy_J_m2": {"r²SCAN": 1.284, "PBEsol": 1.444, "RPBE": 1.167}, "work_of_separation_J_m2": {"r²SCAN": 3.84, "PBEsol": 4.15, "RPBE": 2.99}, "agreement": "The methods agree on the sign of the boundary's energy, and span 22% of r²SCAN's value. The methods agree on the sign of the work of separation, and span 30% of r²SCAN's value.", "r²SCAN_form": {"about": "A bond joins atoms within 3.24 Å. An atom is disturbed if its nearest shells, of twelve or more atoms, lie, as a root mean square, over a tenth of the shortest bond from their places in either grain. A hole's radius is the distance from its middle to the nearest nucleus. Counts are for one boundary.", "excess_volume_A3_per_A2": 0.28, "repeat_in_coincidence_cells": 1, "repeat's_area_A2": 15.7, "the_boundary's_plane_is": "no mirror or glide plane", "disturbed_atoms_per_nm2": 38.1, "net_bonds_missing_per_nm2": 31.8, "bonds_cut_in_separation_per_nm2": 25.4, "shortest_distances_A": {"bicrystal": {"Rh–Rh": 2.48}, "bulk": {"Rh–Rh": 2.69}}, "roomiest_hole's_radius_A": {"bicrystal": 2.11, "bulk": 1.9}}, "r²SCAN_sites": {"about": "The 6 most disturbed of the boundary's unlike sites, and then the bulk's.", "columns": ["element", "height_over_the_boundary_A", "in_each_repeat", "bonds", "shortest_bond_A", "mean_bond_A", "voronoi_volume_A3", "bader_charge_e"], "rows": [["Rh", -0.63, 1, 10, 2.57, 2.63, 14.4, -0.02], ["Rh", 0.61, 1, 9, 2.48, 2.66, 15.3, 0.0], ["Rh", 1.56, 1, 11, 2.57, 2.66, 14.0, -0.01], ["Rh", -1.42, 1, 10, 2.48, 2.65, 14.5, -0.01], ["Rh", 2.31, 1, 11, 2.65, 2.69, 14.6, 0.0], ["Rh", -2.28, 1, 11, 2.66, 2.69, 14.3, 0.0], ["Rh", "bulk", null, 12, 2.69, 2.69, 13.7, 0.0]]}, "r²SCAN_other_forms": [{"repeat_in_coincidence_cells": 2, "boundary_energy_J_m2": 1.29, "excess_volume_A3_per_A2": 0.27}, {"repeat_in_coincidence_cells": 1, "boundary_energy_J_m2": 1.367, "excess_volume_A3_per_A2": 0.35}], "r²SCAN_structure": {"about": "The relaxed bicrystal, in Cartesian Å. One boundary lies at z = 12.49, and the other at about 0.", "cell": [[2.687, 0.0, 0.0], [-1.344, 5.857, 0.0], [0.0, 0.0, 24.983]], "atoms": ["Rh 1.34 5.33 0.61", "Rh 1.34 1.63 1.56", "Rh 0.00 3.81 2.31", "Rh 0.00 0.07 3.26", "Rh 1.34 2.25 4.10", "Rh 0.00 4.40 4.99", "Rh 0.00 0.71 5.86", "Rh 1.34 2.85 6.71", "Rh 0.00 5.00 7.59", "Rh 0.00 1.30 8.46", "Rh 1.34 3.46 9.32", "Rh 0.00 5.64 10.22", "Rh 0.00 1.94 11.07", "Rh 1.34 4.03 11.87", "Rh 0.00 0.53 13.10", "Rh 0.00 4.23 14.05", "Rh 1.34 2.05 14.80", "Rh 1.34 5.79 15.75", "Rh 0.00 3.60 16.59", "Rh 1.34 1.46 17.48", "Rh 1.34 5.15 18.35", "Rh 0.00 3.01 19.20", "Rh 1.34 0.85 20.08", "Rh 1.34 4.56 20.95", "Rh 0.00 2.40 21.81", "Rh 1.34 0.22 22.71", "Rh 1.34 3.92 23.56", "Rh 0.00 1.82 24.36"]}, "notes_on_the_results": {"doubts": ["In r²SCAN the cleaved cell is spin-polarised."]}, "run_times": ["search for the boundary's low forms, on the learned potential NEP89 (in LAMMPS) and the learned potential PET-MAD, 2 runs: 360 to 462 s each on 16 vCPUs (AMD EPYC).", "r²SCAN relaxation of the bulk, in our DFT code (1 atoms): 15 s on 16 vCPUs (AMD EPYC).", "r²SCAN relaxation of one form of the boundary, with single points of it and of the perfect crystal, in our DFT code, 3 runs (26 to 28 atoms): 88 to 135 s each on 8 vCPUs (AMD EPYC).", "r²SCAN relaxation of one form of the boundary, with single points of it and of the perfect crystal, in our DFT code (56 atoms): 134 s on 16 vCPUs (AMD EPYC).", "r²SCAN single points of the bicrystal and the perfect crystal, in our DFT code, 2 runs (14 to 56 atoms): 426 to 942 s each on 16 vCPUs (AMD EPYC).", "search for the weakest cut, on the learned potential PET-MAD (28 atoms): 43 s on 16 vCPUs (AMD EPYC).", "r²SCAN relaxation and single point of the cleaved cell, in our DFT code, 2 runs (28 atoms): 650 to 678 s each on 16 vCPUs (AMD EPYC).", "PBEsol relaxation of the bulk, in our DFT code (1 atoms): 12 s on 16 vCPUs (AMD EPYC).", "PBEsol single points of the bicrystal and the perfect crystal, in our DFT code (14 atoms): 313 s on 8 vCPUs (AMD EPYC).", "PBEsol single point of the cleaved cell, in our DFT code (28 atoms): 100 s on 16 vCPUs (AMD EPYC).", "RPBE relaxation of the bulk, in our DFT code (1 atoms): 13 s on 16 vCPUs (AMD EPYC).", "RPBE single points of the bicrystal and the perfect crystal, in our DFT code (14 atoms): 335 s on 8 vCPUs (AMD EPYC).", "RPBE single point of the cleaved cell, in our DFT code (28 atoms): 110 s on 16 vCPUs (AMD EPYC).", "r²SCAN single points of the bicrystal and the perfect crystal, in our DFT code (26 atoms): 340 s on 8 vCPUs (AMD EPYC)."]}